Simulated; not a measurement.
{"formula": "CuNb2Se4", "space_group": "P3m1", "property": "electric field gradients and quadrupole couplings", "method": {"name": "r²SCAN+rVV10", "program": "dft", "known_error": "In our tests on 74 crystals, 83 quadrupole couplings of various elements lay typically 10% from the measured ones, and within 25% four times in five, though small ones can be far off."}, "notes": ["The gradients are for atoms at rest. Vzz is the tensor's principal value of largest size. A coupling is the size of eQVzz/h, for the isotope's tabulated quadrupole moment Q (Stone, IAEA, INDC(NDS)-0833, 2021). A site's number counts its element's sites in the structure's order."], "values": {"sites": {"Cu": {"Vzz_1e21_V_per_m2": -3.35, "asymmetry": 0.0, "Vzz_axis": "along c (towards a neighbouring Se)", "isotope": "63Cu", "quadrupole_coupling_size_MHz": 17.8, "highest_NQR_line_MHz": 8.91}, "Nb1": {"Vzz_1e21_V_per_m2": -1.8, "asymmetry": 0.0, "isotope": "93Nb", "quadrupole_coupling_size_MHz": 13.9, "highest_NQR_line_MHz": 2.31}, "Nb2": {"Vzz_1e21_V_per_m2": -5.35, "asymmetry": 0.0, "isotope": "93Nb", "quadrupole_coupling_size_MHz": 41.4, "highest_NQR_line_MHz": 6.9}, "Se1": {"Vzz_1e21_V_per_m2": -4.34, "asymmetry": 0.0}, "Se2": {"Vzz_1e21_V_per_m2": 2.64, "asymmetry": 0.0}, "Se3": {"Vzz_1e21_V_per_m2": -1.29, "asymmetry": 0.0}, "Se4": {"Vzz_1e21_V_per_m2": -7.33, "asymmetry": 0.0}}}, "structure": {"cell": {"a": 3.511, "c": 13.301}, "sites": [["Cu", "1a", 0, 0, 0], ["Nb", "1a", 0, 0, 0.2233], ["Nb", "1b", "1/3", "2/3", 0.7034], ["Se", "1a", 0, 0, 0.5821], ["Se", "1a", 0, 0, 0.8271], ["Se", "1b", "1/3", "2/3", 0.097], ["Se", "1b", "1/3", "2/3", 0.3457]], "relaxed_in": "r²SCAN+rVV10", "starting_structure": "a calculated one from the Materials Project"}, "ground_state": {"method": "r²SCAN+rVV10", "program": "dft", "energy_above_hull_meV_per_atom": 34, "magnetic_order": "none"}, "notes_on_the_results": {"notes": ["By Löwdin's projections, Cu's d orbitals hold 9.78 electrons, and dxy + dx²−y² − (dxz + dyz)/2 − dz² is +0.06, with z along the axis of Vzz. These counts move charge from anions to cations, so they compare only between sites with like neighbours, and to about 0.03 electron. A positive imbalance makes Vzz more positive, but uneven p orbitals, which aren't counted, often outweigh it.", "At Nb1, Nb2, Se1, Se2, Se3 and Se4, a coarser mesh of k-points may change the gradient by up to a quarter, or by 0.04 × 10²¹ V/m² where it is small.", "The remaining notes are on the crystal's structure and ground state.", "The crystal lies 34 meV per atom above another structure of this formula, one from our own calculations in space group Pmm2."]}, "run_times": {"this_property": ["r²SCAN+rVV10 single point with electric field gradients, 2 runs (7 atoms): 18 s (1,620 k-points) and 24 s (3,703 k-points) on 16 vCPUs (AMD EPYC).", "r²SCAN+rVV10 single point (7 atoms, 784 k-points): 43 s on 4 vCPUs (AMD EPYC).", "Together these used 14 vCPU-minutes."]}}